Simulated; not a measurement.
{"material": "amorphous SiO₂/largely crystalline HfO₂ with an oxide layer of 50% Ta and 50% V", "family": "dipole layers between amorphous silica and largely crystalline hafnia", "design": {"dopant": "Ta", "codopant": "V", "share": 50}, "added_cations_1e14_per_cm2": {"Ta": 3.63, "V": 3.63}, "method": "Learned potentials made this structure. NEP89 quenched the two films, and PET-MAD relaxed them, and then, with every mass set to 25 u, melted the middle of the stack at 5000 K, held it at 3200 K for 4.5 ps, cooled it to 1400 K in 9 ps and then to 100 K, and relaxed it. r²SCAN at 500 eV (PAW, Γ point, dipole correction) then relaxed it for up to 12 steps, towards 0.12 eV/Å. Atoms tagged 0 stayed where the potentials put them, and those tagged 2 moved as one body. The undoped stacks' and crystalline oxides' values were calculated beforehand in the DFT code, with the same PAW files. A threshold shift is the vacuum step of a blank, which is the same stack with a layer of HfO₂, less this stack's.", "check_against_measurements": "This method missed its check: for six elements, differences between mean shifts were 0.32 V off, where 0.25 was allowed and predicting no change gives 0.44. That supports a large change's direction, and not its size. The other quantities are unchecked. No measured shift was compared for V.", "limits": "There is no silicon channel, gate metal or fixed charge, and the layer was put at the interface by hand. The potentials have no explicit long-range electrostatics. PET-MAD's energies favour large dipoles more than r²SCAN's do, so it probably exaggerates differences between layers. The slab's free faces can set its gap. The melt's height is fixed by an assumed volume for each oxide, which the added thickness mostly repeats.", "note": "This is one small glass. Its step scatters from glass to glass by 0.6 to 1.2 V, depending on the layer, so only the mean of many is a prediction. A state's shares are as the DFT code divides it among the atoms, and another division would give other shares.", "zero_of_the_shifts": "The blank only adds HfO₂ to HfO₂, which should shift nothing, yet its vacuum step lies 0.26 ± 0.05 V from that of the stack with no layer, for an unknown cause. So the zero of these shifts is unsure by about that much, and those from the blank were mostly more negative than the measured ones.", "threshold_shift_of_all_cells_V": {"mean": -0.324, "standard_error": 0.056, "cells": 124, "mean_from_the_stack_with_no_layer": -0.07}, "r2SCAN": {"vacuum_step_hafnia_less_silica_eV": -1.514, "slab_gap_eV": 2.519, "highest_filled_state_shares": {"O": 0.95, "Si": 0.0, "Hf": 0.05, "V": 0.0, "Ta": 0.0}, "lowest_empty_state_shares": {"O": 0.26, "Si": 0.0, "Hf": 0.02, "V": 0.69, "Ta": 0.03}, "threshold_shift_V": -0.872, "largest_force_left_eV_per_angstrom": 0.092, "dopants": {"Ta": {"effective_coordination_number": 4.79, "oxygen_bond_angstrom": 1.92, "share_of_its_oxygens_on_Si": 0.24, "share_of_its_oxygens_on_Hf": 0.41}, "V": {"effective_coordination_number": 3.95, "oxygen_bond_angstrom": 1.727, "share_of_its_oxygens_on_Si": 0.2, "share_of_its_oxygens_on_Hf": 0.4}}, "Si_O_Si_bridges": 44, "oxygens_on_one_Si": 8, "O_O_bonds": 0}, "structure_from_the_learned_potentials": {"cell_angstrom": [10.5, 10.5, 30.0], "elements": "O Si Si Si O O O Si O O O Si Si O Si O Si Si Si O Si O O Si O O O Si Si O O O O O Si O O Si O O Si O O O O Si O O Si O O O O Si O Si O O O Si Si O O Si O O O O O O O O Hf O O Hf O O O O Hf O O Hf Hf O Hf O O O Hf O Hf O O O O O Hf O Hf O O O Hf O O Hf O O Hf Hf O O Hf O O O O Hf Hf O O O O Hf O Hf O O Hf O O O Hf O O O Hf O Hf O O Hf O V O V Ta O O O O O O O Ta O Ta V O O V O O O O O O O Ta O", "tags": "1110001111100100011011100101100111000101100000110010101100000111001000012121221112122112221111122121211122121111212222112211112222121122222211211111111111111111111111111111", "positions_angstrom": [[9.117, 0.203, 13.678], [3.244, 4.621, 11.235], [6.734, 6.951, 9.091], [1.159, 3.825, 6.007], [6.919, 7.622, 6.023], [6.469, 1.469, 6.244], [9.909, 4.399, 9.989], [8.276, 4.376, 10.205], [3.005, 2.608, 15.893], [9.836, 4.7, 13.318], [3.926, 8.789, 11.146], [8.874, 3.632, 6.333], [10.361, 4.846, 8.508], [7.587, 0.724, 11.307], [3.841, 4.795, 5.811], [1.033, 4.197, 7.594], [7.846, 0.888, 6.922], [8.276, 1.273, 9.934], [3.356, 10.052, 10.278], [4.77, 3.497, 5.412], [8.218, 4.295, 13.23], [9.858, 0.884, 10.07], [7.281, 4.093, 18.958], [8.081, 8.376, 6.907], [1.217, 0.791, 8.244], [0.002, 8.588, 17.432], [1.856, 8.238, 7.425], [4.778, 7.421, 11.389], [0.526, 10.46, 9.433], [8.982, 2.022, 6.626], [10.392, 9.069, 8.876], [7.895, 2.85, 9.836], [6.002, 7.527, 10.37], [6.139, 7.323, 15.211], [2.26, 1.358, 7.141], [3.602, 4.779, 7.41], [3.718, 9.927, 8.634], [0.95, 4.938, 13.148], [2.317, 4.683, 5.219], [3.97, 3.492, 12.147], [4.057, 1.872, 12.318], [7.567, 8.204, 8.466], [1.594, 2.268, 5.992], [10.159, 4.002, 5.381], [4.715, 6.122, 5.489], [6.066, 3.047, 6.295], [3.812, 6.13, 11.235], [7.991, 2.718, 13.513], [0.318, 7.854, 7.9], [0.245, 6.421, 8.674], [1.731, 10.076, 10.451], [8.157, 9.908, 6.366], [2.897, 1.54, 13.41], [4.162, 3.597, 8.352], [1.656, 4.746, 11.662], [5.803, 6.242, 14.062], [7.372, 3.883, 5.771], [3.384, 2.216, 7.954], [7.768, 0.681, 8.507], [3.17, 9.232, 7.258], [5.41, 7.195, 6.499], [3.653, 4.022, 9.792], [7.555, 5.608, 9.433], [2.165, 2.46, 14.535], [5.585, 6.609, 8.014], [2.811, 0.039, 6.365], [3.889, 0.95, 10.965], [9.612, 7.793, 6.779], [8.996, 4.578, 7.655], [4.389, 8.449, 6.567], [5.712, 3.369, 7.867], [7.097, 5.21, 14.059], [4.256, 0.018, 24.353], [9.246, 0.95, 16.302], [5.728, 0.019, 22.968], [4.124, 0.228, 20.826], [2.964, 8.776, 24.725], [8.248, 7.017, 22.773], [6.997, 0.664, 15.367], [4.486, 8.645, 20.695], [0.79, 1.68, 19.407], [8.252, 3.518, 22.774], [10.168, 10.446, 19.84], [4.256, 3.519, 24.355], [6.84, 5.271, 23.259], [4.337, 7.172, 18.692], [0.538, 5.11, 19.687], [5.723, 7.02, 22.965], [0.157, 1.768, 24.776], [0.157, 8.77, 24.778], [3.792, 1.762, 17.474], [5.497, 5.268, 16.965], [8.171, 3.587, 20.68], [7.421, 1.779, 21.116], [1.752, 6.678, 19.162], [3.003, 0.02, 22.767], [5.404, 8.767, 24.781], [7.75, 3.357, 16.457], [9.508, 3.518, 24.356], [1.411, 6.355, 13.822], [1.59, 5.273, 23.254], [1.688, 1.934, 21.148], [8.812, 6.035, 16.952], [1.723, 5.143, 21.201], [1.593, 1.77, 23.252], [0.472, 7.022, 22.963], [1.314, 0.949, 17.49], [6.843, 1.769, 23.261], [5.864, 10.49, 19.735], [9.858, 3.055, 19.66], [5.806, 8.535, 18.965], [8.092, 6.793, 20.681], [5.728, 3.52, 22.968], [6.939, 5.256, 21.183], [1.592, 8.771, 23.251], [0.477, 0.02, 22.962], [0.155, 5.27, 24.778], [5.402, 5.27, 24.781], [9.702, 7.264, 19.439], [3.276, 3.357, 20.595], [9.506, 7.019, 24.355], [8.254, 0.013, 22.775], [5.511, 1.6, 12.947], [1.738, 3.61, 19.026], [4.026, 5.228, 20.256], [7.913, 0.068, 20.194], [3.001, 3.521, 22.771], [9.511, 0.016, 24.354], [8.214, 5.271, 24.729], [8.217, 1.771, 24.73], [0.73, 8.655, 19.401], [2.961, 5.275, 24.725], [3.092, 1.01, 19.285], [4.615, 2.046, 21.23], [6.842, 8.769, 23.258], [2.996, 7.028, 22.769], [0.476, 3.521, 22.963], [2.964, 1.772, 24.724], [4.253, 7.021, 24.354], [5.405, 1.769, 24.781], [3.228, 7.065, 20.615], [1.767, 8.597, 21.095], [8.214, 8.768, 24.731], [3.835, 5.33, 18.068], [2.308, 9.134, 18.256], [1.899, 9.967, 16.79], [7.837, 4.654, 11.712], [2.795, 6.268, 15.008], [6.558, 9.17, 15.418], [1.843, 3.958, 14.071], [3.054, 7.796, 15.369], [7.909, 9.227, 18.564], [5.558, 7.168, 12.772], [4.336, 5.582, 14.376], [7.156, 6.849, 18.729], [7.963, 1.33, 18.443], [7.255, 0.902, 13.184], [5.662, 9.241, 17.078], [8.816, 7.9, 17.549], [10.153, 0.51, 14.989], [7.29, 8.675, 20.993], [6.488, 9.646, 13.553], [7.426, 1.679, 16.886], [0.652, 1.878, 14.661], [9.446, 5.243, 20.889], [3.383, 10.482, 16.291], [2.527, 5.511, 16.557], [8.302, 8.691, 15.88], [5.747, 1.71, 17.193], [4.186, 3.388, 18.572], [7.264, 4.968, 17.388], [0.833, 9.767, 15.322]]}, "structure_after_r2SCAN": {"cell_angstrom": [10.5, 10.5, 30.0], "elements": "O Si Si Si O O O Si O O O Si Si O Si O Si Si Si O Si O O Si O O O Si Si O O O O O Si O O Si O O Si O O O O Si O O Si O O O O Si O Si O O O Si Si O O Si O O O O O O O O Hf O O Hf O O O O Hf O O Hf Hf O Hf O O O Hf O Hf O O O O O Hf O Hf O O O Hf O O Hf O O Hf Hf O O Hf O O O O Hf Hf O O O O Hf O Hf O O Hf O O O Hf O O O Hf O Hf O O Hf O V O V Ta O O O O O O O Ta O Ta V O O V O O O O O O O Ta O", "tags": "1110001111100100011011100101100111000101100000110010101100000111001000012121221112122112221111122121211122121111212222112211112222121122222211211111111111111111111111111111", "positions_angstrom": [[9.34, 0.148, 13.676], [3.342, 4.559, 11.275], [6.747, 6.937, 9.092], [1.159, 3.825, 6.007], [6.919, 7.622, 6.023], [6.469, 1.469, 6.244], [9.943, 4.38, 9.986], [8.315, 4.359, 10.231], [3.261, 2.489, 15.959], [9.988, 4.628, 13.42], [3.943, 8.731, 11.153], [8.874, 3.632, 6.333], [10.361, 4.846, 8.508], [7.694, 0.67, 11.322], [3.841, 4.795, 5.811], [1.033, 4.197, 7.594], [7.846, 0.888, 6.922], [8.314, 1.259, 9.928], [3.397, 10.017, 10.287], [4.77, 3.497, 5.412], [8.375, 4.236, 13.273], [9.897, 0.895, 10.058], [7.74, 3.991, 18.997], [8.081, 8.376, 6.907], [1.217, 0.791, 8.244], [0.306, 8.46, 17.467], [1.856, 8.238, 7.425], [4.836, 7.384, 11.421], [0.553, 10.45, 9.434], [8.982, 2.022, 6.626], [10.392, 9.069, 8.876], [7.916, 2.835, 9.869], [6.038, 7.517, 10.382], [6.298, 7.272, 15.219], [2.26, 1.358, 7.141], [3.602, 4.779, 7.41], [3.718, 9.927, 8.634], [1.102, 4.861, 13.268], [2.317, 4.683, 5.219], [4.149, 3.431, 12.121], [4.226, 1.814, 12.325], [7.567, 8.204, 8.466], [1.594, 2.268, 5.992], [10.159, 4.002, 5.381], [4.715, 6.122, 5.489], [6.066, 3.047, 6.295], [3.897, 6.071, 11.286], [8.152, 2.655, 13.542], [0.318, 7.854, 7.9], [0.245, 6.421, 8.674], [1.768, 10.08, 10.452], [8.157, 9.908, 6.366], [3.105, 1.511, 13.456], [4.162, 3.597, 8.352], [1.778, 4.649, 11.775], [5.957, 6.186, 14.076], [7.372, 3.883, 5.771], [3.384, 2.216, 7.954], [7.768, 0.681, 8.507], [3.17, 9.232, 7.258], [5.41, 7.195, 6.499], [3.657, 4.01, 9.795], [7.553, 5.586, 9.479], [2.393, 2.391, 14.616], [5.585, 6.609, 8.014], [2.811, 0.039, 6.365], [3.992, 0.887, 10.987], [9.612, 7.793, 6.779], [8.996, 4.578, 7.655], [4.389, 8.449, 6.567], [5.712, 3.369, 7.867], [7.258, 5.16, 14.094], [4.687, -0.164, 24.426], [9.479, 0.809, 16.311], [6.16, -0.162, 23.041], [4.473, 0.075, 20.882], [3.395, 8.594, 24.798], [8.68, 6.836, 22.847], [7.224, 0.573, 15.392], [4.86, 8.486, 20.771], [1.175, 1.477, 19.494], [8.683, 3.337, 22.848], [10.536, 10.252, 19.904], [4.688, 3.337, 24.429], [7.272, 5.09, 23.333], [4.691, 7.016, 18.772], [0.916, 4.912, 19.781], [6.155, 6.838, 23.039], [0.588, 1.587, 24.849], [0.588, 8.588, 24.852], [4.114, 1.616, 17.506], [5.815, 5.128, 17.028], [8.55, 3.416, 20.744], [7.817, 1.607, 21.188], [2.125, 6.482, 19.233], [3.434, -0.162, 22.84], [5.835, 8.586, 24.854], [8.06, 3.215, 16.484], [9.939, 3.337, 24.429], [1.586, 6.276, 13.93], [2.021, 5.092, 23.327], [2.129, 1.71, 21.218], [9.077, 5.933, 16.906], [2.122, 4.955, 21.274], [2.025, 1.589, 23.326], [0.904, 6.84, 23.036], [1.582, 0.779, 17.544], [7.275, 1.587, 23.334], [6.234, 10.328, 19.827], [10.25, 2.848, 19.798], [6.144, 8.399, 19.018], [8.468, 6.628, 20.733], [6.159, 3.338, 23.042], [7.334, 5.088, 21.253], [2.024, 8.59, 23.325], [0.908, -0.161, 23.036], [0.586, 5.089, 24.852], [5.833, 5.088, 24.855], [10.051, 7.09, 19.465], [3.663, 3.214, 20.662], [9.937, 6.838, 24.429], [8.686, -0.169, 22.848], [5.682, 1.521, 12.946], [2.1, 3.414, 19.119], [4.421, 5.072, 20.325], [8.288, -0.097, 20.245], [3.432, 3.34, 22.845], [9.942, -0.165, 24.428], [8.646, 5.09, 24.802], [8.648, 1.59, 24.804], [1.095, 8.448, 19.426], [3.392, 5.093, 24.798], [3.448, 0.791, 19.291], [4.998, 1.883, 21.255], [7.273, 8.588, 23.332], [3.428, 6.847, 22.843], [0.907, 3.34, 23.036], [3.396, 1.59, 24.798], [4.684, 6.839, 24.427], [5.836, 1.587, 24.855], [3.614, 6.906, 20.684], [2.14, 8.424, 21.132], [8.646, 8.587, 24.805], [4.152, 5.192, 18.126], [2.628, 8.935, 18.226], [2.165, 9.817, 16.802], [7.986, 4.623, 11.766], [3.001, 6.169, 15.078], [6.795, 9.087, 15.467], [2.014, 3.898, 14.204], [3.288, 7.696, 15.417], [8.224, 9.08, 18.616], [5.645, 7.117, 12.793], [4.518, 5.475, 14.407], [7.507, 6.718, 18.774], [8.285, 1.198, 18.498], [7.428, 0.831, 13.207], [5.952, 9.152, 17.161], [9.123, 7.765, 17.578], [10.394, 0.384, 14.985], [7.704, 8.512, 21.077], [6.721, 9.565, 13.584], [7.752, 1.541, 16.932], [0.894, 1.762, 14.723], [9.828, 5.079, 20.965], [3.63, 10.361, 16.272], [2.824, 5.398, 16.63], [8.525, 8.575, 15.94], [6.057, 1.583, 17.251], [4.502, 3.24, 18.61], [7.595, 4.834, 17.413], [1.057, 9.635, 15.342]]}, "run_times": ["melt and quench of 2 cells with the learned potential PET-MAD, 64 runs (172 atoms): 1,992 to 7,139 s each on 4 vCPUs (AMD EPYC, Intel Xeon).", "r²SCAN relaxation, 128 runs (172 atoms): 123 to 1,000 s each on 16 vCPUs (AMD EPYC, Intel Xeon).", "HSE06 single point, 4 runs (172 atoms): 624 to 1,039 s each on 16 vCPUs (AMD EPYC, Intel Xeon)."]}